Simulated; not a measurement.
{"formula": "Hf3Zr2Ge3", "space_group": "P6_3/mcm", "property": "plasma frequency and Fermi velocity", "method": {"name": "r²SCAN", "program": "The DFT code and BoltzTraP2 26.3.1", "known_error": "In our tests on 28 metals, its plasma frequencies missed the measured ones by 13% in the median and were mostly too high, most of all in the magnets Fe and FeSn, at 1.7 and 2.6 times the measured."}, "notes": ["BoltzTraP2 interpolated the bands from 171 irreducible k-points. The sums over the Fermi surface are at 300 K, without spin–orbit coupling. The plasma frequency is Drude's, unscreened. All electrons are taken to have one mean free path λ, which isn't calculated. Correlations that make electrons heavier are left out."], "structure": {"cell": {"a": 8.009, "c": 5.561}, "sites": [["Hf", "6g", 0.2531, 0, 0.25], ["Zr", "4d", "1/3", "2/3", 0], ["Ge", "6g", 0.6131, 0, 0.25]], "relaxed_in": "r²SCAN", "starting_structure": "a calculated one, made by putting other elements into a structure from the Materials Project or the Crystallography Open Database and relaxing it with the learned potential PET-OMat"}, "values": {"plasma_frequency_eV": 2.86, "rms_fermi_velocity_1e5_m_per_s": 3.87, "resistivity_times_mean_free_path_1e-16_ohm_m2": 24.9, "lowest_plasma_frequency_eV": 2.52, "highest_plasma_frequency_eV": 3.44, "resistivity_times_mean_free_path_along_best_axis_1e-16_ohm_m2": 18.5, "resistivity_times_mean_free_path_along_worst_axis_1e-16_ohm_m2": 30.1}, "ground_state": {"method": "r²SCAN", "program": "dft", "energy_above_hull_meV_per_atom": 27, "magnetic_order": "none"}, "notes_on_the_results": {"notes": ["The plasma frequency is 2.52 eV in the ab plane and 3.44 along c, with a root mean square of 2.86. On their own k-mesh, these sums have 0.40 states per eV and atom at the Fermi level.", "The resistivity times λ is 30.1 × 10⁻¹⁶ Ω m² in the ab plane and 18.5 along c, with a harmonic mean of 24.9."]}, "run_times": {"this_property": ["r²SCAN single point with band energies, 5 runs (16 atoms, 175 k-points): from 17 s (bands at 35 k-points) to 88 s (bands at 320 k-points) on 16 vCPUs (Intel Xeon), summing to 3.2 min.", "BoltzTraP2, band interpolation and Boltzmann transport, 3 runs (16 atoms): from 3 s (7 bands, 35 irreducible k-points) to 3 s (8 bands, 171 irreducible k-points) on 4 vCPUs (AMD EPYC), summing to 9 s.", "Together these used 52 vCPU-minutes."]}}